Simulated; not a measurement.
{"material": "amorphous ZnSnO₃", "nominal_atomic_percent": {"O": 60.0, "Sn": 20.0, "Zn": 20.0}, "how_its_cells_were_made": "The learned potential PET-MAD-S 1.6 cooled 6 melts of about 100 atoms (starting temperature 3100 to 3600 K) at 67 to 78 K/ps, with its pressure corrected to DFT's, to 45% of their starting temperature, and then to 300 K in a few ps. VASP, in r²SCAN+rVV10 without spin, then relaxed each glass's atoms and volume at 0 K. Springs kept the hot anions from pairing. So fast a quench leaves more disorder than a real glass has, and the composition may really crystallise or unmix.", "cell": "Number 1 of 6. One cell's values scatter about the glass's.", "atoms_in_the_cell": {"O": 60, "Sn": 20, "Zn": 20}, "structure": {"method": "A learned potential's quench, last relaxed in r²SCAN+rVV10 by our DFT code.", "cubic_cell_side_angstrom": 10.596, "positions_angstrom": {"O": [[3.2, 1.58, 0.22], [1.35, 8.69, 10.0], [9.21, 7.48, 6.12], [1.25, 4.65, 6.92], [9.06, 7.52, 0.38], [1.32, 9.78, 4.35], [6.07, 0.03, 0.05], [3.43, 8.63, 6.46], [3.53, 0.66, 3.08], [6.78, 1.53, 5.86], [8.54, 2.55, 1.98], [9.72, 2.22, 7.18], [6.74, 8.32, 2.29], [3.37, 10.43, 8.61], [6.4, 9.41, 7.91], [4.34, 3.42, 5.42], [2.69, 3.81, 1.87], [6.56, 9.18, 5.17], [2.46, 5.44, 3.96], [3.75, 7.78, 9.18], [4.13, 0.65, 5.68], [7.56, 5.39, 1.84], [0.57, 0.91, 9.27], [9.29, 9.05, 8.6], [4.42, 6.26, 1.37], [3.86, 9.1, 1.11], [8.98, 1.97, 4.56], [10.54, 5.23, 1.4], [9.09, 9.81, 3.47], [1.98, 5.88, 10.22], [1.64, 3.55, 9.22], [6.46, 6.58, 6.98], [0.5, 2.47, 1.47], [6.64, 2.79, 0.11], [1.42, 7.07, 7.73], [5.05, 6.13, 4.27], [9.53, 7.22, 3.37], [4.49, 5.17, 8.97], [6.53, 3.76, 7.28], [9.05, 10.19, 6.03], [10.17, 4.6, 3.99], [6.32, 8.04, 10.12], [1.72, 7.58, 2.11], [9.36, 3.47, 9.98], [1.47, 2.19, 4.19], [6.37, 0.7, 3.14], [1.01, 7.22, 4.93], [5.2, 3.32, 2.81], [4.47, 2.32, 8.62], [9.17, 4.65, 6.82], [3.82, 8.37, 3.84], [9.91, 5.76, 9.0], [1.31, 10.59, 1.75], [3.69, 5.8, 6.55], [2.05, 2.03, 6.92], [8.9, 10.4, 0.55], [7.25, 4.48, 4.8], [0.99, 10.01, 6.94], [7.21, 5.46, 9.66], [8.16, 0.89, 8.89]], "Sn": [[2.58, 9.43, 2.71], [2.31, 1.81, 2.0], [2.92, 7.4, 0.43], [2.64, 5.46, 8.34], [4.07, 4.92, 2.8], [3.05, 7.12, 5.19], [10.17, 2.76, 3.2], [2.26, 8.85, 8.11], [7.7, 0.23, 4.55], [2.52, 1.66, 8.89], [8.46, 1.81, 0.1], [2.12, 0.6, 5.53], [10.43, 3.8, 8.24], [0.63, 6.13, 3.09], [9.86, 0.28, 7.79], [10.13, 8.76, 4.86], [8.11, 3.07, 6.06], [7.58, 9.56, 9.61], [8.89, 5.48, 0.23], [5.57, 5.02, 5.93]], "Zn": [[2.35, 3.62, 5.59], [0.31, 10.24, 0.18], [0.03, 6.21, 6.49], [8.71, 8.56, 1.98], [4.97, 1.76, 4.06], [5.94, 3.93, 9.21], [8.35, 5.63, 3.71], [7.58, 8.36, 6.7], [5.09, 9.73, 6.48], [5.8, 9.98, 1.87], [6.32, 6.83, 1.05], [10.4, 7.61, 9.47], [5.08, 2.07, 6.83], [5.55, 6.85, 8.75], [5.08, 1.69, 10.43], [8.0, 5.73, 7.9], [5.78, 7.96, 3.89], [1.34, 4.2, 0.5], [6.87, 3.51, 2.02], [4.7, 9.49, 9.77]]}}, "density": {"method": "The volume that VASP's r²SCAN+rVV10 gave after the learned potential's quench.", "known_error": "It was 4% from the measured density (root mean square) in 45 oxide glasses and dense films.", "g_per_cm3": 6.48}, "thermal_conductivity": {"method": "Calculated by the harmonic theory of Allen and Feldman, in r²SCAN+rVV10 without spin, by our plane-wave PAW DFT code. That relaxed the cell's atoms again at its volume, to 0.003 eV/Å, and found its force constants by perturbation theory, at 500 eV and Γ. They were interpolated to 4×4×4 wavevectors, with the long-ranged forces of the Born charges. A mode's diffusivity sums its couplings to the others by the heat flux, and we gave that sum's delta function a Gaussian's standard deviation of 1 meV, which is four spacings of the lower half of the modes. The modes have Bose–Einstein statistics, and the structure is frozen at every temperature. Anharmonicity, the long free paths of sound waves, any electrons' heat and a film's interfaces are left out.", "known_error": "It usually reads low, and it failed its check on films. For about 55 bulk oxide glasses at room temperature, it gave a median 0.8 of the measured value, and 0.65 to 1.1 for eight in ten. About a quarter of those were measured as diffusivities, which we multiplied by our own heat capacities. For 19 oxide and nitride films the median was 0.8 too, but that range was 0.5 to 1.6, and it predicted the changes between one laboratory's films no better than assuming none. In–Zn and In–Ga–Zn oxides read 0.45 to 0.75, and no oxide of Hf or Zr could be checked. Other temperatures are nearly unchecked, and the cold values can be much lower still, as Si₃N₄'s was at 100 K.", "at_300_k_w_per_m_k": 0.887, "along_x_y_and_z_at_300_k_w_per_m_k": [0.9, 0.909, 0.851], "by_temperature_w_per_m_k": {"100 K": 0.488, "150 K": 0.646, "200 K": 0.757, "250 K": 0.833, "300 K": 0.887, "400 K": 0.952, "500 K": 0.987, "600 K": 1.01}}, "dielectric_response": {"method": "Perturbation theory in r²SCAN+rVV10 by our DFT code, on a shifted 2×2×2 mesh, with the ions' part from the harmonic modes at Γ. One soft mode can dominate that part in a cell.", "known_error": "These weren't themselves checked against measurements. In 356 oxide cells both constants were a median 2% above those of a method in VASP, whose static constant erred by about 25% against measured oxides. That one was 1.6 to 1.8 times too high for five of nine films with much La or Zr, and only 0.4 to 0.6 of the four highest measured constants, those of Nb₂O₅, SrTa₂O₆, LaLuO₃ and a bismuth borate.", "electronic_dielectric_constant": 4.38, "static_dielectric_constant": 15.8, "mean_born_charges_e": {"O": -2.1, "Sn": 4.07, "Zn": 2.23}}, "run_times": ["r²SCAN+rVV10 relaxation, perturbation theory with a field and Allen–Feldman sums in our DFT code (100 atoms): 783 s on 16 vCPUs (AMD EPYC)."]}